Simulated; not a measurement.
{"series": "AlN with 3 O on anion sites and 1 cation vacancy, in a cell of 48 formula units, as a film", "what_changes": "the strain", "about": "These values are gathered from the members' own records, and the series may have further members that aren't given here. A pair of members is compared in the methods that have both. The methods disagree on it if two put it in opposite orders, each by more than any stated margin, and it's otherwise too close to tell if one is within that margin. Signs are counted likewise. A percentage is null where the mean size is within the margin. Agreement between methods doesn't show that they're right.", "quantities": [{"quantity": "the wurtzite phase's gap, in eV", "methods_and_checks": ["DFT, from structures that the learned potential PET-MAD proposed. Each semilocal functional has its own relaxations, and any other method is a single point on those of r²SCAN+rVV10. A film is a bulk cell, strained from its own composition's stress-free wurtzite phase. The gap counts a defect's level. The nearest checks against measurements follow. The HSE06 gap, against AlScN, AlBN, AlYN and ZnMgO films: 12% off on 13 values (mark 10%); the changes are 39% off; 7 of 8 go the right way. This missed our marks."], "members": [{"member": "-3%", "r²SCAN+rVV10": 4.26, "r²SCAN": 4.25, "PBEsol": 3.53, "LDA": 3.81, "HSE06": 5.01}, {"member": "-2%", "r²SCAN+rVV10": 4.14, "r²SCAN": 4.13, "PBEsol": 3.41, "LDA": 3.69, "HSE06": 4.89}, {"member": "-1%", "r²SCAN+rVV10": 4.01, "r²SCAN": 4.01, "PBEsol": 3.3, "LDA": 3.58, "HSE06": 4.76}, {"member": "0%", "r²SCAN+rVV10": 3.89, "r²SCAN": 3.89, "PBEsol": 3.19, "LDA": 3.46, "HSE06": 4.64}, {"member": "1%", "r²SCAN+rVV10": 3.77, "r²SCAN": 3.77, "PBEsol": 3.08, "LDA": 3.36, "HSE06": 4.52}, {"member": "2%", "r²SCAN+rVV10": 3.67, "r²SCAN": 3.67, "PBEsol": 2.99, "LDA": 3.26, "HSE06": 4.41}, {"member": "3%", "r²SCAN+rVV10": 3.58, "r²SCAN": 3.58, "PBEsol": 2.93, "LDA": 3.19, "HSE06": 4.31}], "agreement": {"margin": 0.03, "all methods": {"on_each_member's_sign": {"agree": 7, "disagree": 0}, "on_each_pair's_order": {"agree": 21, "disagree": 0}}, "r²SCAN against r²SCAN+rVV10": {"on_each_member's_sign": {"agree": 7, "disagree": 0}, "on_each_pair's_order": {"agree": 21, "disagree": 0}, "mean_difference": -0.00286, "mean_absolute_difference_as_percent_of_the_mean_size": 0.1, "mean_absolute_difference_in_changes_between_members_as_percent_of_their_mean_size": 1.6}, "PBEsol against r²SCAN+rVV10": {"on_each_member's_sign": {"agree": 7, "disagree": 0}, "on_each_pair's_order": {"agree": 21, "disagree": 0}, "mean_difference": -0.699, "mean_absolute_difference_as_percent_of_the_mean_size": 17.9, "mean_absolute_difference_in_changes_between_members_as_percent_of_their_mean_size": 11.2}, "LDA against r²SCAN+rVV10": {"on_each_member's_sign": {"agree": 7, "disagree": 0}, "on_each_pair's_order": {"agree": 21, "disagree": 0}, "mean_difference": -0.424, "mean_absolute_difference_as_percent_of_the_mean_size": 10.9, "mean_absolute_difference_in_changes_between_members_as_percent_of_their_mean_size": 8.7}, "HSE06 against r²SCAN+rVV10": {"on_each_member's_sign": {"agree": 7, "disagree": 0}, "on_each_pair's_order": {"agree": 21, "disagree": 0}, "mean_difference": 0.746, "mean_absolute_difference_as_percent_of_the_mean_size": 19.1, "mean_absolute_difference_in_changes_between_members_as_percent_of_their_mean_size": 2.5}}}, {"quantity": "the barrier to uniform reversal by the layered hexagonal structure, in meV per formula unit", "methods_and_checks": ["DFT, from structures that the learned potential PET-MAD proposed. Each semilocal functional has its own relaxations, and any other method is a single point on those of r²SCAN+rVV10. A film is a bulk cell, strained from its own composition's stress-free wurtzite phase. A barrier is its top over the starting state, so it leaves out the larger climb from any lower structure on the way. Barriers have no measured values. The nearest checks against measurements follow, for r²SCAN+rVV10. The steepest slope of a uniform reversal's energy against its polarisation, in stress-free cells, against alloy films' coercive fields: 4.0 times as large on 9 values (mark 50%). This missed our marks. In clamped AlScN it's 6 times. Films switch by nuclei and moving walls. That slope's relative changes, against those of coercive fields: the changes are 39% off; 12 of 14 go the right way. This met our marks."], "members": [{"member": "-3%", "r²SCAN+rVV10": 656.0, "r²SCAN": 655.2, "PBEsol": 610.9, "LDA": 629.9, "HSE06": 650.1}, {"member": "-2%", "r²SCAN+rVV10": 566.6, "r²SCAN": 568.3, "PBEsol": 523.3, "LDA": 537.8, "HSE06": 562.1}, {"member": "-1%", "r²SCAN+rVV10": 482.8, "r²SCAN": 486.5, "PBEsol": 441.6, "LDA": 452.1, "HSE06": 479.5}, {"member": "0%", "r²SCAN+rVV10": 404.2, "r²SCAN": 409.4, "PBEsol": 365.5, "LDA": 372.4, "HSE06": 402.0}, {"member": "1%", "r²SCAN+rVV10": 330.2, "r²SCAN": 336.7, "PBEsol": 294.4, "LDA": 298.0, "HSE06": 329.1}, {"member": "2%", "r²SCAN+rVV10": 260.4, "r²SCAN": 267.9, "PBEsol": 227.7, "LDA": 228.4, "HSE06": 260.3}, {"member": "3%", "r²SCAN+rVV10": 194.3, "r²SCAN": 202.6, "PBEsol": 165.1, "LDA": 163.1, "HSE06": 195.2}], "agreement": {"margin": 2.0, "all methods": {"on_each_member's_sign": {"agree": 7, "disagree": 0}, "on_each_pair's_order": {"agree": 21, "disagree": 0}}, "r²SCAN against r²SCAN+rVV10": {"on_each_member's_sign": {"agree": 7, "disagree": 0}, "on_each_pair's_order": {"agree": 21, "disagree": 0}, "mean_difference": 4.59, "mean_absolute_difference_as_percent_of_the_mean_size": 1.2, "mean_absolute_difference_in_changes_between_members_as_percent_of_their_mean_size": 1.9}, "PBEsol against r²SCAN+rVV10": {"on_each_member's_sign": {"agree": 7, "disagree": 0}, "on_each_pair's_order": {"agree": 21, "disagree": 0}, "mean_difference": -38.0, "mean_absolute_difference_as_percent_of_the_mean_size": 9.2, "mean_absolute_difference_in_changes_between_members_as_percent_of_their_mean_size": 3.5}, "LDA against r²SCAN+rVV10": {"on_each_member's_sign": {"agree": 7, "disagree": 0}, "on_each_pair's_order": {"agree": 21, "disagree": 0}, "mean_difference": -30.4, "mean_absolute_difference_as_percent_of_the_mean_size": 7.4, "mean_absolute_difference_in_changes_between_members_as_percent_of_their_mean_size": 1.2}, "HSE06 against r²SCAN+rVV10": {"on_each_member's_sign": {"agree": 7, "disagree": 0}, "on_each_pair's_order": {"agree": 21, "disagree": 0}, "mean_difference": -2.31, "mean_absolute_difference_as_percent_of_the_mean_size": 0.6, "mean_absolute_difference_in_changes_between_members_as_percent_of_their_mean_size": 1.5}}}, {"quantity": "the barrier on the lowest free path found, in meV per formula unit", "methods_and_checks": ["DFT, from structures that the learned potential PET-MAD proposed. Each semilocal functional has its own relaxations, and any other method is a single point on those of r²SCAN+rVV10. A film is a bulk cell, strained from its own composition's stress-free wurtzite phase. A barrier is its top over the starting state, so it leaves out the larger climb from any lower structure on the way. On a free path the rows of atoms needn't reverse in step, so its barrier depends on the cell's size. The main method is r²SCAN+rVV10. The other methods have only the saddle that is highest in the main one. Barriers have no measured values. The nearest checks against measurements follow, for r²SCAN+rVV10. The steepest slope of a uniform reversal's energy against its polarisation, in stress-free cells, against alloy films' coercive fields: 4.0 times as large on 9 values (mark 50%). This missed our marks. In clamped AlScN it's 6 times. Films switch by nuclei and moving walls. That slope's relative changes, against those of coercive fields: the changes are 39% off; 12 of 14 go the right way. This met our marks."], "members": [{"member": "-3%", "r²SCAN+rVV10": 97.3, "r²SCAN": 92.9, "PBEsol": 95.4, "LDA": 99.5, "HSE06": 93.7}, {"member": "-2%", "r²SCAN+rVV10": 91.6, "r²SCAN": 87.4, "PBEsol": 89.7, "LDA": 93.5, "HSE06": 88.1}, {"member": "-1%", "r²SCAN+rVV10": 88.1, "r²SCAN": 84.2, "PBEsol": 85.9, "LDA": 89.5, "HSE06": 84.7}, {"member": "0%", "r²SCAN+rVV10": 84.1, "r²SCAN": 80.5, "PBEsol": 81.7, "LDA": 85.0, "HSE06": 81.0}, {"member": "1%", "r²SCAN+rVV10": 79.9, "r²SCAN": 76.7, "PBEsol": 77.2, "LDA": 80.3, "HSE06": 77.0}, {"member": "2%", "r²SCAN+rVV10": 75.0, "r²SCAN": 72.2, "PBEsol": 72.3, "LDA": 75.1, "HSE06": 72.5}, {"member": "3%", "r²SCAN+rVV10": 70.8, "r²SCAN": 68.4, "PBEsol": 67.7, "LDA": 70.3, "HSE06": 68.5}], "agreement": {"margin": 2.0, "all methods": {"on_each_member's_sign": {"agree": 7, "disagree": 0}, "on_each_pair's_order": {"agree": 21, "disagree": 0}}, "r²SCAN against r²SCAN+rVV10": {"on_each_member's_sign": {"agree": 7, "disagree": 0}, "on_each_pair's_order": {"agree": 21, "disagree": 0}, "mean_difference": -3.5, "mean_absolute_difference_as_percent_of_the_mean_size": 4.2, "mean_absolute_difference_in_changes_between_members_as_percent_of_their_mean_size": 7.9}, "PBEsol against r²SCAN+rVV10": {"on_each_member's_sign": {"agree": 7, "disagree": 0}, "on_each_pair's_order": {"agree": 21, "disagree": 0}, "mean_difference": -2.41, "mean_absolute_difference_as_percent_of_the_mean_size": 2.9, "mean_absolute_difference_in_changes_between_members_as_percent_of_their_mean_size": 4.7}, "LDA against r²SCAN+rVV10": {"on_each_member's_sign": {"agree": 7, "disagree": 0}, "on_each_pair's_order": {"agree": 21, "disagree": 0}, "mean_difference": 0.914, "mean_absolute_difference_as_percent_of_the_mean_size": 1.3, "mean_absolute_difference_in_changes_between_members_as_percent_of_their_mean_size": 10.5}, "HSE06 against r²SCAN+rVV10": {"on_each_member's_sign": {"agree": 7, "disagree": 0}, "on_each_pair's_order": {"agree": 21, "disagree": 0}, "mean_difference": -3.04, "mean_absolute_difference_as_percent_of_the_mean_size": 3.6, "mean_absolute_difference_in_changes_between_members_as_percent_of_their_mean_size": 5.3}}}, {"quantity": "the polarisation that reverses by the layered hexagonal structure, in μC/cm²", "methods_and_checks": ["DFT, from structures that the learned potential PET-MAD proposed. Each semilocal functional has its own relaxations, and any other method is a single point on those of r²SCAN+rVV10. A film is a bulk cell, strained from its own composition's stress-free wurtzite phase. The nearest checks against measurements follow, for r²SCAN+rVV10. The polarisation, against the remanent one of AlScN, AlBN, AlYN, AlGdN, GaScN and ZnMgO films: 7% off on 15 values (mark 10%); the changes are 37% off; 6 of 6 go the right way. This met our marks."], "members": [{"member": "-3%", "r²SCAN+rVV10": 145.6, "r²SCAN": 145.1, "PBEsol": 144.7, "LDA": 147.2}, {"member": "-2%", "r²SCAN+rVV10": 140.5, "r²SCAN": 140.1, "PBEsol": 139.5, "LDA": 142.0}, {"member": "-1%", "r²SCAN+rVV10": 135.6, "r²SCAN": 135.3, "PBEsol": 134.5, "LDA": 136.8}, {"member": "0%", "r²SCAN+rVV10": 130.8, "r²SCAN": 130.5, "PBEsol": 129.5, "LDA": 131.7}, {"member": "1%", "r²SCAN+rVV10": 126.1, "r²SCAN": 125.9, "PBEsol": 124.6, "LDA": 126.6}, {"member": "2%", "r²SCAN+rVV10": 121.4, "r²SCAN": 121.3, "PBEsol": 119.6, "LDA": 121.5}, {"member": "3%", "r²SCAN+rVV10": 116.6, "r²SCAN": 116.7, "PBEsol": 114.5, "LDA": 116.2}], "agreement": {"margin": 0.3, "all methods": {"on_each_member's_sign": {"agree": 7, "disagree": 0}, "on_each_pair's_order": {"agree": 21, "disagree": 0}}, "r²SCAN against r²SCAN+rVV10": {"on_each_member's_sign": {"agree": 7, "disagree": 0}, "on_each_pair's_order": {"agree": 21, "disagree": 0}, "mean_difference": -0.243, "mean_absolute_difference_as_percent_of_the_mean_size": 0.2, "mean_absolute_difference_in_changes_between_members_as_percent_of_their_mean_size": 1.9}, "PBEsol against r²SCAN+rVV10": {"on_each_member's_sign": {"agree": 7, "disagree": 0}, "on_each_pair's_order": {"agree": 21, "disagree": 0}, "mean_difference": -1.39, "mean_absolute_difference_as_percent_of_the_mean_size": 1.1, "mean_absolute_difference_in_changes_between_members_as_percent_of_their_mean_size": 4.2}, "LDA against r²SCAN+rVV10": {"on_each_member's_sign": {"agree": 7, "disagree": 0}, "on_each_pair's_order": {"agree": 21, "disagree": 0}, "mean_difference": 0.771, "mean_absolute_difference_as_percent_of_the_mean_size": 0.7, "mean_absolute_difference_in_changes_between_members_as_percent_of_their_mean_size": 7.1}}}]}